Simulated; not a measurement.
{"formula": "Sc2MgZr2", "space_group": "P-3m1", "property": "orbital make-up of the electronic states", "method": {"name": "r²SCAN, with Löwdin's projections of the states", "program": "our DFT code", "known_error": "In our tests on 61 crystals, our DFT code and VASP agreed within 0.05 eV on a centre and 1 point on a share nine times in ten, but another choice of orbitals often changes a share by 10 to 60% of itself, and typically moves a centre by 0.1 eV, or by 0.3 for an early metal's d and 0.7 for a metal's p."}, "notes": ["Our DFT code projects the states on free atoms' orbitals, made orthogonal by Löwdin's method, and our own script averages over energy, so counts and shares are approximate.", "A shell's centre is the mean energy of the middle 80% of its filled states, over all its element's atoms, and its marks are the means around their 10% and 90% points. Its count includes its share of the bonds, so a formally empty shell has one too.", "Energies are from the Fermi level, and states are counted down to −17 eV. A shell may have gaps between its marks, so its centre is a mean and needn't be a level. Weight in a distant band can pull a mark far out, and the centre too.", "Densities of states are of both spins, and are converged to about 5%, except beside narrow peaks and in dips. Those at the Fermi level are averaged over about 0.1 eV, so beside a steep edge they take in its tail.", "The rest of the states lies in shells that aren't named, such as most elements' outer s, or in no orbital, as between the atoms. Most metals' empty p shells aren't projected on, so their neighbours' counts and shares take in part of that weight.", "The d shell of Sc is wide enough to take in part of the neighbours' states, so its weight in the filled states and at the Fermi level can be too high."], "caution": "The crystal's structure or ground state is in some doubt; see the notes after the results.", "structure": {"cell": {"a": 3.259, "c": 13.075}, "sites": [["Sc", "2d", "1/3", "2/3", 0.2056], ["Mg", "1a", 0, 0, 0], ["Zr", "2d", "1/3", "2/3", 0.598]], "relaxed_in": "r²SCAN", "starting_structure": "a calculated one from the Alexandria database"}, "values": {"filled_shells": {"Sc 3d": {"electrons_per_atom": 1.9, "centre_eV": -0.85, "lower_mark_eV": -2.2, "upper_mark_eV": -0.2}, "Zr 4d": {"electrons_per_atom": 3.1, "centre_eV": -1.27, "lower_mark_eV": -2.4, "upper_mark_eV": -0.2}}, "states_at_the_fermi_level_per_eV_per_atom": 0.74, "mean_states_per_eV_per_atom_in_ranges_from_the_fermi_level": {"−1.5 to 0 eV": 1.1, "−0.3 to 0 eV": 1.47, "0 to 0.3 eV": 0.67, "0 to 1.5 eV": 1.19}, "shares_at_the_fermi_level_percent": {"Zr 4d": 44, "Sc 3d": 40, "the rest": 16}, "states_at_the_fermi_level_per_eV_per_atom_of_its_element": {"Sc 3d": 0.74, "Zr 4d": 0.81}}, "ground_state": {"method": "r²SCAN", "program": "our DFT code", "energy_above_hull_meV_per_atom": 45, "magnetic_order": "antiferromagnetic"}, "notes_on_the_results": {"notes": ["Within 1.5 eV of the Fermi level the density of states, per eV and atom and averaged over about 0.1 eV, is highest (1.72) at −0.20 eV. It stays above half of that from −0.88 to −0.03 eV. Within 1.5 eV of the Fermi level it is lowest (0.51) at −1.00 eV.", "The remaining notes are on the crystal's structure and ground state.", "DFT often gives a metal weak moments that the real one lacks, so this one's may not be real."]}, "run_times": {"this_property": ["Our DFT code, r²SCAN single point with density of states (5 atoms, 507 k-points, 2,645-point k-mesh for the density of states, spin-polarised): 41 s on 16 vCPUs (AMD EPYC)."]}}